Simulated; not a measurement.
{"formula": "Mn3Ge", "space_group": "Pm-3m", "property": "dilute substitutional solute", "of": {"solute": "Al"}, "method": {"name": "r²SCAN supercell, relaxed in a fixed cell and corrected for its strain", "program": "dft", "known_error": "In pure non-magnetic metals, plain r²SCAN missed 22 measured heats of solution by 0.13 eV on average and up to 0.5, 32 changes of volume by 0.6 Å³ and up to 3.8, with transition metals' the worst, and 18 bindings with a vacancy by 0.07 eV and up to 0.2, and all three heats at saturation were 0.3 to 0.7 eV too high; no compound was checked; no magnet was checked in this functional."}, "notes": ["One atom of Al took the place of one of Ge or Mn in an antiferromagnetic supercell of 64 atoms that repeats every 10.7 Å, and the atoms were relaxed in the fixed cell. Each of three unlike sites was calculated.", "The remaining notes are on the crystal's structure and ground state.", "A real form can lie above another if it is made at high pressure or temperature. DFT can also misrank two forms, as r²SCAN puts rutile above anatase, and hcp Co above bcc.", "A non-collinear magnetic order, of which none was calculated, may be lower.", "r²SCAN can give a metal moments that are too large, or that the real one lacks, and can choose the wrong order.", "r²SCAN's large moments on Mn made several metals' volumes over 5% too large in our tests."], "caution": "The crystal's structure or ground state is in some doubt; see the notes after the results.", "values": {"replaces": "Ge", "heat_of_solution_from_its_element_eV": -0.55, "chemical_potential_of_the_replaced_atom_for_that_heat_from_its_element_eV": -0.48, "heat_of_solution_at_saturation_eV": 0.06, "change_of_volume_Å3_per_solute_atom": 0.6}, "structure": {"cell": {"a": 3.809}, "sites": [["Mn", "3c", 0, 0.5, 0.5], ["Ge", "1a", 0, 0, 0]], "relaxed_in": "r²SCAN", "starting_structure": "a calculated one from the Materials Project"}, "ground_state": {"method": "r²SCAN", "program": "dft", "energy_above_hull_meV_per_atom": 21, "magnetic_order": "antiferromagnetic"}, "notes_on_the_results": {"notes": ["Its heat of solution on Ge is −0.55 eV, counted from fcc Al (space group Fm-3m), so dissolving it gives off heat. By these energies the host lies above a mixture of other phases, and so can't grow in equilibrium. The conditions that those would set stand in for its growth, with a chemical potential, counted from the element at 0 K, of −0.48 eV for Ge. The heat would be −0.29 eV on Mn and −0.19 eV on Mn. At saturation the heat on Ge is 0.06 eV, with chemical potentials, counted from the elements at 0 K, of −0.61 eV for Al and −0.48 eV for Ge, in equilibrium with solid Mn₄Ge from our own calculations, solid Mn₅Ge₂ from the Materials Project and solid Mn₃Al from our own calculations. That heat depends on how stable solid Mn₄Ge and solid Mn₃Al really are, for which only a predicted structure was used. The higher the heat at saturation, the less dissolves. The host lies 21 meV per atom above its competing phases of other formulas, and is taken as level with them for the chemical potentials, which is a convention: setting them by the host and some of those phases could move a heat by many times that much.", "With the Al on Ge, relaxing moves the nearest atoms: 12 Mn by under 0.01 Å. The Al stays on the site, and as nearest neighbours has 12 Mn at 2.64 to 2.73 Å. By the cell's stress and the host's bulk modulus, each atom of Al would swell the crystal by 0.6 Å³, or 5% of a mean atom's volume. The Al itself has next to no moment. The cell has a net moment of 0.24 μB.", "On Mn the Al would change the volume by +1.6 Å³, and has 8 Mn at 2.67 Å and 4 Ge at 2.76 Å. On Mn it would change the volume by +0.6 Å³, and has 8 Mn at 2.65 to 2.71 Å and 4 Ge at 2.70 to 2.77 Å.", "No site between the atoms was calculated. Each cell was relaxed again after the Al had been pushed 0.3 Å off its place, so that no symmetry could hold it. That gained no more than 0.02 eV. A lower form may still have been missed. Zero-point motion and the entropy of vibrations are left out.", "The remaining notes are on the crystal's structure and ground state.", "Another structure of this formula, one from our own calculations in space group I4/mmm, lies 15 meV per atom below the crystal.", "In its magnetic order, a distortion strains the crystal by up to 1.4% and shifts atoms by up to 0.07 Å, which is averaged out in the structure that is given."]}, "run_times": {"this_property": ["Choice of a supercell: 3 s on 16 vCPUs (AMD EPYC).", "r²SCAN single point, 6 runs (spin-polarised): from 14 s (8 atoms, 1,536 k-points) to 8.0 min (64 atoms, 192 k-points) on 16 vCPUs (AMD EPYC), summing to 18 min.", "r²SCAN relaxation in a fixed cell, 9 runs (64 atoms, 16 k-points, spin-polarised): from 70 s (4 steps) to 3.5 min (6 steps) on 16 vCPUs (AMD EPYC), summing to 19 min.", "Together these used 10 vCPU-hours.", "Its runs, timed or not, include those on the perfect crystal, but not any shared ones behind its elements' energies and its competing phases."]}}